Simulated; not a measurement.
{"property": "capture of carriers at a defect's level", "host": "β-Si₃N₄", "formula": "Si3N4", "space_group": "P6_3/m", "defect": "C on a site of N next to an interstitial O", "symbol": "C_N–O_i", "level": "(+1/0)", "lies_on": "site 1 of N's 2 kinds (3 Si at a mean 1.73 Å in the crystal)", "method": "Every value is calculated by DFT, and not measured, in our plane-wave PAW DFT code. Each is under its method's name: the screened hybrid HSE06; DD-r²SCAN, which is r²SCAN with a share of 1/ε∞ = 0.248 of unscreened exact exchange; the middle-range hybrid HISS; or plain r²SCAN, whose gap is too narrow. The cell has 168 sites, on r²SCAN's lattice, with one mean-value k-point and smooth cutoffs centred on 510 eV (HSE06 and HISS) and 540 eV (DD-r²SCAN and r²SCAN). Each charge's start came from a search of many sites, shapes and spins in r²SCAN and HSE06, on an earlier build. HSE06 relaxed those starts. To find two states that a downhill path joins, one charge's structure is then given the other charge and relaxed. Each method relaxed both states at those spins, and followed each along the line through the minima, with closed shells kept unpolarised. Lower electronic states were searched for at both minima's structures, and not at the other points. The points take a looser SCF tolerance than the default, which moved a test's energy by under 0.2 meV. Where the carrier leaves its orbital on the defect, the difference of the two curves is extended as a straight line. Levels have Kumagai and Oba's correction (Phys. Rev. B 89, 195205), and count from that method's own band edges. The ions beyond the cell are added, as a second vibration that a point charge displaces, to the relaxation energies, Huang–Rhys factors, light, barriers and cross-sections. Cross-sections follow Alkauskas, Yan and Van de Walle (Phys. Rev. B 90, 075202), on each method's anharmonic curves. All take HSE06's electron–phonon coupling with the bands within 26 meV of the edge, uncorrected for the cell's charge, and a point charge's Sommerfeld factor at HSE06's harmonic mean mass. That analysis is by our own code. There is no spin–orbit coupling, dispersion term, vibrational entropy or narrowing of the gap by vibrations.", "lab_check": {"result": "This kind missed most of the marks that were set before it was compared with measurements. Only its levels passed. The figures are HSE06's, mostly for Si, Ge and GaN, and no gate oxide or silicon nitride was checked.", "levels": "Passed in HSE06 and DD-r²SCAN, and missed in the other two. 55 of 57 were found, and missed by 0.13 eV on average (10% of the gap), and by up to 0.67. DD-r²SCAN's missed by 0.13, HISS's by 0.18 and r²SCAN's by 0.28. Differences within a host missed by 0.14 eV, which is 90% of their mean size, though those over 0.2 eV had the right sign in 93% of pairs. The only three in oxides (Ga₂O₃ and ZnO) were all about 0.4 eV too shallow (34 to 71% of their depth). HSE06's gaps of GaN and AlN are 8% too narrow, and the other hybrids' 5 to 16% too wide. Oxides' gaps may be further off.", "relaxation_energies": "Missed. 20 were too large by 0.17 eV on average (53% of the measured mean), as an offset and not a factor, and the other hybrids' were larger still. In GaN about 0.07 eV of that comes from how the measured ones are defined. Changes within a host were good to 28%, and those over 0.1 eV had the right sign in 96% of pairs. Ten phonon energies were 37% too low, largely as they leave out the ions beyond the cell.", "light": "Missed. All 16 energies were too low, by 0.45 eV on average (17%; DD-r²SCAN's missed by 12% and HISS's by 11%) and by up to 1.3 in ZnO, though changes over 0.2 eV within a host all had the right sign. Ten widths in GaN were within 11% on average, but their order was unreliable.", "cross_sections": "Missed badly. 30 of 44 got a value. The 16 that release under three times their relaxation energy were off by a median factor of 10, and by up to 10⁵. The other 14 were off by a median factor of about 6,000, and by up to 10¹⁰ or more, nearly all too low, as were all 7 at attractive centres.", "barriers": "Missed. The cross-sections' own had a value for only 11, which missed by 0.02 eV on average, or as much as their size. Of the 16 classical barriers on the curves, 8 were under 0.1 eV, and the rest were 0.12 to 2.3 eV. So a high barrier or a small cross-section here doesn't show that the real capture is slow."}, "known_error": "A random sample, of 69 levels of 25 defects, was repeated in HSE06 in a cell about twice as large, at one k-point. In gaps over 2 eV the levels moved by 0.3% of the gap on average, the relaxation energies by 1.5% of their mean and the barriers by 5% of theirs. In narrower gaps those were 1.3%, 7% and 27%, the last mostly in a few cases. Cross-sections typically moved under twofold, but at worst by over 10⁵ (in Ge). By the later, fuller set of those repeats, about one in nine distances between the minima, and one in seven Huang–Rhys factors, moved by 10% or more. Searching 26 crossings in all coordinates changed their barriers by about 20% of their mean, and lowered 5 by over 0.1 eV. In a small cell, VASP's HSE06 repeated 172 sums of the two relaxation energies to 0.3% of their mean in the wider gaps, and to 0.5% in the narrower. In one more it ended in another electronic state, and was 55% higher. A barrier that rests on an extended curve is rough. Searching 61 defects again, with three times the random moves, found a lower state at 7 of their 183 stable charges (4%).", "definitions": "Q is the mass-weighted distance along the straight line from the higher charge's minimum (x = 0) to the lower's (x = 1). A charge's relaxation energy is its energy at the other's structure above its own minimum. Its phonon energy is from the cell's curvature along Q about that minimum, and its Huang–Rhys factor counts the phonons in its relaxation. A barrier on the curves is the least classical energy at which the two states meet, with the carrier at its band's edge. Tunnelling or a crossing off the line can make a real activation energy far lower, and a repulsive centre's field adds to it. Marcus's is (released − λ)²/4λ, for the mean relaxation energy λ, where the two are within twofold. A capture is inverted if it releases more than the final charge's relaxation energy. Light's energies are vertical ones, between the level and that band's edge. They're given where they lie in the gap and both charges keep the carrier on the defect, and don't show that it glows. A width is at half height, for a Gaussian. It takes one vibration along the line for all those in the cell, and so is narrower than they would give wherever soft and stiff ones both take part. A cross-section is for direct capture by many phonons alone, into one final structure, and is the coefficient over √(3kT/m), with the density-of-states mass. It leaves out capture through excited or hydrogen-like states, other vibrations, Auger capture and light, so a real one can be far larger. The carrier is taken to be in its band, though many oxides trap holes by themselves. A host's atom between the sites, with an empty site beside it, has sometimes just swung aside by about 1 Å, with its bonds whole. A small v is a vacancy.", "notes_with_values_in_HSE06_unless_they_name_another_method": ["Some of these results are doubtful; see the notes after them."], "band_gap_eV": {"HSE06": 5.77, "DD-r²SCAN": 6.95, "HISS": 6.62, "r²SCAN": 4.99}, "level_above_valence_band_eV": {"HSE06": 1.9, "DD-r²SCAN": 2.32, "HISS": 2.31, "r²SCAN": 1.26}, "distance_between_the_minima_u½Å": {"HSE06": 2.76, "DD-r²SCAN": 2.66, "HISS": 2.56, "r²SCAN": 2.84}, "longest_move_of_an_atom_Å": {"HSE06": 0.54, "DD-r²SCAN": 0.53, "HISS": 0.51, "r²SCAN": 0.56}, "part_of_each_relaxation_energy_from_ions_beyond_the_cell_eV": 0.21, "states": [{"charge": 1, "net_spin_μB": 0, "structure_in_HSE06": "One O lies 0.89 Å from a 3-fold site of N, with 1 C at 1.23 Å and 1 Si at 1.63 Å. One C lies 0.38 Å from a 3-fold site of N, with 1 O at 1.23 Å and 2 Si at 1.86 to 1.88 Å. Those two atoms are 1.23 Å apart.", "relaxation_energy_eV": {"HSE06": 1.1, "DD-r²SCAN": 1.14, "HISS": 1.19, "r²SCAN": 0.99}, "phonon_energy_meV": {"HSE06": 35, "DD-r²SCAN": 35, "HISS": 36, "r²SCAN": 34}, "Huang_Rhys_factor": {"HSE06": 27.0, "DD-r²SCAN": 28.0, "HISS": 28.0, "r²SCAN": 25.0}}, {"charge": 0, "net_spin_μB": 1, "structure_in_HSE06": "One O lies 0.95 Å from a 3-fold site of N, with 1 C at 1.32 Å and 1 Si at 1.59 Å. One C lies 0.41 Å from a 3-fold site of N, with 1 O at 1.32 Å and 2 Si at 1.79 to 1.80 Å. Those two atoms are 1.32 Å apart.", "relaxation_energy_eV": {"HSE06": 1.13, "DD-r²SCAN": 1.18, "HISS": 1.2, "r²SCAN": 1.09}, "phonon_energy_meV": {"HSE06": 45, "DD-r²SCAN": 47, "HISS": 48, "r²SCAN": 43}, "Huang_Rhys_factor": {"HSE06": 22.0, "DD-r²SCAN": 22.0, "HISS": 22.0, "r²SCAN": 22.0}}], "electron_capture": {"reaction": "C_N–O_i(+1) + e⁻ → C_N–O_i(0)", "centre": "attractive", "energy_released_eV": {"HSE06": 3.87, "DD-r²SCAN": 4.63, "HISS": 4.31, "r²SCAN": 3.73}, "barrier_on_the_curves_eV": {"HSE06": "not found, as the level stops moving", "DD-r²SCAN": "not found, as the level stops moving", "HISS": "not found, as the level stops moving", "r²SCAN": "not found, as the level stops moving"}, "Marcus's_barrier_eV": {"HSE06": 1.7, "DD-r²SCAN": "over 2.5", "HISS": 2.04, "r²SCAN": 1.74}, "emitted_light_eV": {"HSE06": 2.74, "DD-r²SCAN": 3.45, "HISS": 3.12, "r²SCAN": 2.64}, "its_width_at_0_K_eV": {"HSE06": 0.45, "DD-r²SCAN": 0.47, "HISS": 0.48, "r²SCAN": 0.44}, "absorbed_light_that_frees_the_carrier_eV": {"HSE06": 4.97, "DD-r²SCAN": 5.77, "HISS": 5.5, "r²SCAN": 4.72}, "no_cross_section": "The curves give none."}, "hole_capture": {"reaction": "C_N–O_i(0) + h⁺ → C_N–O_i(+1)", "centre": "neutral", "energy_released_eV": {"HSE06": 1.9, "DD-r²SCAN": 2.32, "HISS": 2.31, "r²SCAN": 1.26}, "barrier_on_the_curves_eV": {"r²SCAN": 0.03}, "Marcus's_barrier_eV": {"HSE06": 0.14, "DD-r²SCAN": 0.29, "HISS": 0.26, "r²SCAN": 0.01}, "emitted_light_eV": {"HSE06": 0.8, "DD-r²SCAN": 1.18, "HISS": 1.13, "r²SCAN": 0.27}, "its_width_at_0_K_eV": {"HSE06": 0.53, "DD-r²SCAN": 0.55, "HISS": 0.57}, "absorbed_light_that_frees_the_carrier_eV": {"HSE06": 3.03, "DD-r²SCAN": 3.5, "HISS": 3.51, "r²SCAN": 2.35}, "direct_multiphonon_cross_section_at_300_K_cm²": {"HSE06": 1.6e-16, "DD-r²SCAN": 3.3e-18, "HISS": 9.3e-18, "r²SCAN": 6.7e-15}, "its_range_among_the_hybrids_in_decades": 1.7, "in_HSE06": {"coupling_eV_per_u½Å": 0.026, "coupling_taken_at": "C_N–O_i(+1)", "Sommerfeld_factor_at_300_K": 1.0, "coefficient_at_300_K_cm³_per_s": 1.9e-09, "cross_section_cm²": {"150 K": 1.6e-16, "450 K": 2e-16}, "its_activation_energy_near_300_K_eV": 0.01}}, "agreement_between_methods": {"the_level_lies": {"in the gap's lower half": "HSE06, DD-r²SCAN, HISS and r²SCAN"}, "the_electron's_capture_is": {"inverted": "HSE06, DD-r²SCAN, HISS and r²SCAN"}, "the_hole's_capture_is": {"inverted": "HSE06, DD-r²SCAN, HISS and r²SCAN"}, "range_of_λ_among_the_hybrids_as_percent_of_its_mean": 6}, "atoms_in_HSE06": {"orbital_that_takes_the_carrier": "By Löwdin's projections at x = 0.4 and one k-point, which can make like atoms differ, it has 57% on C1 (mostly p) and 17% on O1 (mostly p), and 1% on the half of the atoms that is furthest from the defect.", "bonds_and_near_distances_that_change_most_Å_from_+1_to_0": ["Si3–C1 1.883 → 1.787", "O1–C1 1.227 → 1.319", "Si2–C1 1.859 → 1.795", "Si1–O1 1.628 → 1.589", "N1–Si4 1.727 → 1.698", "Si2–N3 1.704 → 1.732"], "columns": "atom | place at x = 0, in Å from the defect's middle | move to x = 1, in Å | moments at x = 0 and 1, in μB | Bader charges likewise", "nearest_atoms": ["O1 | -0.40 0.46 0.00 | -0.05 -0.15 0.52 | 0.00 0.14 | -1.44 -1.49", "C1 | 0.40 -0.46 0.00 | -0.01 -0.07 -0.04 | 0.00 0.51 | -0.28 -0.89", "Si1 | -1.91 1.07 0.00 | 0.12 -0.04 0.06 | 0.00 0.02 | 3.21 3.22", "Si2 | 2.02 0.47 -0.01 | -0.10 -0.04 -0.04 | 0.00 0.05 | 3.14 3.14", "Si3 | -0.11 -2.27 0.00 | 0.02 0.02 -0.02 | 0.00 0.07 | 3.14 3.14", "N1 | -1.68 1.80 1.52 | -0.11 0.06 0.05 | 0.00 0.00 | -2.37 -2.37", "N2 | -1.67 1.80 -1.52 | 0.15 -0.04 0.06 | 0.00 0.00 | -2.37 -2.39", "N3 | 2.64 -0.02 1.50 | -0.03 0.03 -0.02 | 0.00 0.03 | -2.38 -2.38", "N4 | 0.05 -0.27 -2.76 | 0.01 -0.01 -0.06 | 0.00 0.04 | -2.36 -2.37", "N5 | 0.05 -0.27 2.76 | 0.00 0.00 0.15 | 0.00 0.01 | -2.36 -2.37", "Si4 | -1.57 3.53 1.49 | -0.02 0.02 0.01 | 0.00 0.00 | 3.19 3.19"]}, "curves_in_HSE06": {"columns": "x | Q in u½Å | the cell's energy in eV above its own minimum, of C_N–O_i(+1) | of C_N–O_i(0). Brackets mark a point that the curve leaves out, as one charge's electrons are changing their state there or before it, and a dash one that wasn't obtained.", "points": ["-1.17 | -3.23 | 2.604 | 3.817", "-0.90 | -2.49 | 1.421 | 2.653", "-0.64 | -1.77 | 0.641 | 1.887", "-0.39 | -1.07 | 0.206 | 1.412", "0.00 | 0.00 | 0.000 | 0.927", "0.20 | 0.55 | 0.039 | 0.696", "0.40 | 1.10 | 0.144 | 0.459", "0.60 | 1.66 | 0.314 | 0.235", "0.80 | 2.21 | 0.558 | 0.066", "1.00 | 2.76 | 0.894 | 0.000", "1.30 | 3.58 | 1.602 | 0.182", "1.53 | 4.23 | 2.353 | 0.618", "1.79 | 4.93 | 3.369 | 1.406", "2.06 | 5.67 | (4.656) | 2.592"]}, "host_crystal": {"primitive_cell_Å": ["0.0000 0.0000 -2.9061", "3.8027 -6.5865 0.0000", "-7.6055 0.0000 0.0000"], "supercell_matrix": [[0, 2, 1], [0, 1, -1], [-4, -1, 0]], "nearest_image_Å": 13.2, "means_over_directions_in_r²SCAN": {"optical_permittivity": 4.02, "static_permittivity": 7.75, "mean_longitudinal_optical_phonon_meV": 130}, "masses_of_one_band_and_valley_in_HSE06": {"electron": {"density_of_states": 0.71, "harmonic_mean": 0.47}, "hole": {"density_of_states": 1.0, "harmonic_mean": 0.96}}}, "notes_on_the_results": {"notes_with_values_in_HSE06_unless_they_name_another_method": ["This C_N–O_i(0) lies 0.61 eV above the lowest that was found at that charge, which lies on site 2 of N's 2 kinds (3 Si at a mean 1.74 Å in the crystal). The level between the two charges' lowest states, which needs a change of site, is at 1.28 eV from the valence band's edge.", "In HSE06, DD-r²SCAN, HISS and r²SCAN the level stops moving along the line before it reaches the conduction band. An excited state, which an extended curve may follow, or other motions could still take it there, so this doesn't show that electrons are captured slowly."]}, "run_times": ["HSE06 relaxation and search for lower electronic states in our DFT code, 4 runs (169 atoms): 22 to 28 s each on one H100.", "HSE06 in our DFT code: both charges' relaxations, the points of both curves, and the searches for lower electronic states (169 atoms): 141 s on one H100.", "HSE06 relaxation of the perfect supercell, and band edges in the primitive cell, in our DFT code (168 atoms): 12 s on one H200.", "HSE06 electron–phonon couplings with the band edges in our DFT code (169 atoms): 116 s on one H100.", "DD-r²SCAN in our DFT code: both charges' relaxations, the points of both curves, and the searches for lower electronic states (169 atoms): 202 s on one H100.", "DD-r²SCAN relaxation of the perfect supercell, and band edges in the primitive cell, in our DFT code (168 atoms): 16 s on one H200.", "HISS in our DFT code: both charges' relaxations, the points of both curves, and the searches for lower electronic states (169 atoms): 266 s on one H100.", "HISS relaxation of the perfect supercell, and band edges in the primitive cell, in our DFT code (168 atoms): 27 s on one H200.", "r²SCAN in our DFT code: both charges' relaxations, the points of both curves, and the searches for lower electronic states (169 atoms): 568 s on 32 vCPUs (Intel Xeon 6975P-C).", "r²SCAN relaxation of the perfect supercell, and band edges in the primitive cell, in our DFT code (168 atoms): 9 s on 32 vCPUs (AMD EPYC)."]}